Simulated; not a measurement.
{"film": "hydrogenated amorphous silicon nitride (SiN:H) with 20% H", "gas": "He", "method": "Plane-wave PAW DFT in VASP 6.6.1, at Γ, in fixed periodic cells with one neutral molecule or atom of the gas. The learned potential PET-MAD-S 1.6, with D3, proposed the sites and paths, and chose the optimiser's steps. Any structure here was then relaxed on r²SCAN+rVV10's own forces, with a cutoff of 400 eV and VASP's standard PAW datasets for most non-metals. Those settings also gave the vibrations, and leave multiple bonds such as N₂'s about 1% too long. Energies are single points at those structures, with more accurate datasets and a cutoff of 600 eV, in r²SCAN+rVV10, rev-vdW-DF2, PBE0-D3(BJ) and r²SCAN. The last lacks long-range dispersion, and any of them may prefer another site or path than the first's. Spin is assumed to be absent. Energies have no zero-point or thermal term, unless they say so.", "cells": "The film is modelled by 5 periodic cells, with no surface, which were chosen from 12 for a low energy and a wide gap. Each was built from chosen groups, with no dangling bond, by Wooten, Winer and Weaire's bond switching on our own rough springs, at a chosen 2.5 g/cm³, so its chemistry is assumed, and a deposited film has more defects. The learned potential PET-MAD-S 1.6 then relaxed each, with or without a brief anneal, and kept whichever of 40 or more local disturbances lowered it, and r²SCAN+rVV10 relaxed it to zero stress. Relaxing them left one twofold N, in the fourth. This case tried 5 of them, with their atoms relaxed again in VASP.", "check_against_measurements": "This case has no verdict of its own. r²SCAN+rVV10's medians, with zero-point energy, were compared with measurements by marks that were set beforehand. For He, Ne, H₂, O₂, Ar and N₂ in plain, melt-quenched amorphous SiO₂ they're 0.07 eV from silica glass's heats of solution on average, and five bind too strongly. That passes the mark of 0.1 eV, but is 64% of their mean size, so it shows little more than that they're small. SiO₂ of ordinary density that was built by bond switching does the same.", "known_errors": "These are in r²SCAN+rVV10, with percentages of the values' mean size. A case's cells scatter by 0.12 eV (33%) on average, as a standard deviation, so a median of five is itself rough. In cells of 22 films, nearly all of light elements, eight k-points, relaxing at the final settings, or single points in a second code (our DFT code) each moved the value by at most 0.006 eV (under 2%) on average, as did eight copies of the cell with one molecule, in the learned potential. A harder search from another seed found a site more than 0.05 eV lower in 1 of 30 cells, by 0.38 eV (57% of that one).", "film_alone": {"atoms_in_a_cell": {"Si": 44, "N": 62, "H": 26}, "density_g_per_cm3": 2.52, "median_gap_at_Γ_eV": {"r²SCAN+rVV10": 4.0, "rev-vdW-DF2": 3.49, "PBE0-D3(BJ)": 5.73, "r²SCAN": 4.16}}, "definitions": "A cell's energy of solution is that of moving one molecule or atom from the vacuum to the lowest site found in that cell, and is negative where it binds. The gas has to stay whole, with no new covalent bond, though it may bind to a metal's ion, and H₂O, NH₃, HF and H₂ to any cation. The potential relaxed it from dozens of starts in each cell, and r²SCAN+rVV10 from the lowest few of those. A real film also has rare sites that cells so small lack, which could hold the first of a gas more tightly. The gas's vibrations are harmonic, with the film held. One whose force constant is negative or under 0.05 eV/Å² is listed as soft, and is raised to that wherever it's used. The film's strain energy is that of its atoms as they stand, with the gas taken away, minus the relaxed film's. Two of the film's atoms count as bonded up to 0.33 Å beyond their covalent radii's sum, but not a metal to a metal, Si or Ge, nor two cations that only share an edge. A bond is listed as broken or made only if their distance also changes by more than 0.5 Å.", "cells_with_a_value": 5, "median_energy_of_solution_eV": {"r²SCAN+rVV10": 0.02, "rev-vdW-DF2": 0.02, "PBE0-D3(BJ)": 0.01, "r²SCAN": 0.07}, "methods_with_dispersion_agree": {"on_the_sign": true, "spread_eV": 0.01}, "r²SCAN+rVV10's_median_with_the_gas's_zero-point_energy_eV": 0.05, "by_cell": {"cell 1": {"energy_above_the_free_gas_eV": {"r²SCAN+rVV10": 0.02, "rev-vdW-DF2": 0.02, "PBE0-D3(BJ)": 0.01, "r²SCAN": 0.07}, "r²SCAN+rVV10": {"zero-point_energy_above_the_free_gas's_eV": 0.03, "gas's_wavenumbers_per_cm": [80, 140, 230], "nearest_contacts_Å": "He···H 2.29, He···H 2.29, He···H 2.49, He···H 2.70, He···N 2.79, He···N 2.88", "gas's_Bader_charge": -0.02, "from_its_centre_to_the_untouched_film's_nearest_atom_Å": 2.25, "film's_largest_move_Å": "H 0.05", "film's_strain_energy_eV": 0.0, "film's_bonds_changed": "none", "film's_atoms_within_4_Å_of_that_centre": "H -0.45 2.21 0.38; H 0.61 0.25 -2.19; H 1.73 0.35 1.75; H -0.51 -2.41 1.10; N 0.39 -2.67 0.70; N -2.03 1.10 -1.73; H -2.26 -1.64 0.90; N -1.37 2.63 0.50; H 2.54 1.38 -1.09; N 0.68 1.04 -2.84; H -2.98 0.38 1.22; N 3.19 -1.02 0.03; Si -2.67 2.00 -0.39; Si 2.84 -0.62 1.69; Si -0.82 1.88 -2.71; H 2.65 2.04 0.63; Si 0.44 -3.45 -0.82; N -0.96 -3.01 -1.82; Si 3.45 0.23 -1.16; N -3.56 0.90 0.57; N 1.87 -2.83 -1.65; H -1.36 1.21 3.43"}}, "cell 2": {"energy_above_the_free_gas_eV": {"r²SCAN+rVV10": 0.05, "rev-vdW-DF2": 0.07, "PBE0-D3(BJ)": 0.03, "r²SCAN": 0.1}, "r²SCAN+rVV10": {"zero-point_energy_above_the_free_gas's_eV": 0.03, "gas's_wavenumbers_per_cm": [110, 170, 260], "nearest_contacts_Å": "He···H 2.13, He···H 2.29, He···H 2.41, He···H 2.42, He···H 2.46, He···H 2.71", "gas's_Bader_charge": -0.02, "from_its_centre_to_the_untouched_film's_nearest_atom_Å": 2.11, "film's_largest_move_Å": "H 0.11", "film's_strain_energy_eV": 0.0, "film's_bonds_changed": "none", "film's_atoms_within_4_Å_of_that_centre": "H -0.49 2.07 -0.15; H 1.39 -0.02 -1.82; H 2.19 -0.83 0.58; H 0.27 -1.98 1.36; H -1.42 0.28 1.99; H -1.77 -2.03 0.19; N -2.04 0.86 -1.82; N 2.36 -0.60 1.56; N -0.46 2.78 -0.88; N 1.22 -0.38 -2.76; N -2.00 -0.52 2.25; Si 1.21 -1.54 2.42; Si -2.83 -1.37 0.99; N -2.77 1.79 0.79; H 2.32 2.37 -0.75; H -2.29 0.21 -2.56; H 0.70 -3.24 -0.94; H 0.77 2.32 2.51; Si -3.28 1.07 -0.67; Si -1.33 2.33 -2.28; N 0.33 -0.68 3.67; H -3.14 1.29 1.60; Si 0.89 -2.13 -2.98; N -3.81 -0.53 -0.29; H -0.59 -2.23 -3.16"}}, "cell 3": {"energy_above_the_free_gas_eV": {"r²SCAN+rVV10": 0.07, "rev-vdW-DF2": 0.08, "PBE0-D3(BJ)": 0.04, "r²SCAN": 0.11}, "r²SCAN+rVV10": {"zero-point_energy_above_the_free_gas's_eV": 0.03, "gas's_wavenumbers_per_cm": [100, 180, 250], "nearest_contacts_Å": "He···H 2.25, He···H 2.27, He···H 2.32, He···H 2.41, He···H 2.44, He···H 2.71", "gas's_Bader_charge": -0.02, "from_its_centre_to_the_untouched_film's_nearest_atom_Å": 2.18, "film's_largest_move_Å": "H 0.08", "film's_strain_energy_eV": 0.01, "film's_bonds_changed": "none", "film's_atoms_within_4_Å_of_that_centre": "H -1.69 -0.02 1.49; H 0.82 -1.90 -0.95; H 0.55 0.99 -2.02; H -0.18 0.91 2.22; H -1.56 1.85 -0.28; H 2.54 -0.02 0.93; N 0.91 1.93 -1.82; N 2.41 0.85 1.43; H -2.67 -0.03 -1.55; N -1.79 2.30 -1.18; Si -2.60 -1.17 1.60; N 0.37 1.29 2.99; N -0.17 -2.14 2.70; N -2.00 -2.67 0.91; H 0.81 -1.95 2.92; Si 1.47 -3.22 -0.81; Si -0.40 3.13 -1.85; N -3.06 -0.93 -1.80; Si 1.94 0.66 3.07; H 0.49 3.35 1.60; H -0.84 -1.89 -3.17; Si -0.57 -3.43 1.60; Si 2.70 2.03 -2.00"}}, "cell 4": {"energy_above_the_free_gas_eV": {"r²SCAN+rVV10": -0.04, "rev-vdW-DF2": -0.06, "PBE0-D3(BJ)": -0.05, "r²SCAN": 0.0}, "r²SCAN+rVV10": {"zero-point_energy_above_the_free_gas's_eV": 0.01, "gas's_wavenumbers_per_cm": ["soft", "soft", 70], "nearest_contacts_Å": "He···H 2.69, He···H 2.99, He···H 3.06, He···H 3.21, He···H 3.30, He···H 3.35", "gas's_Bader_charge": -0.01, "from_its_centre_to_the_untouched_film's_nearest_atom_Å": 2.69, "film's_largest_move_Å": "H 0.00", "film's_strain_energy_eV": 0.0, "film's_bonds_changed": "none", "film's_atoms_within_4_Å_of_that_centre": "H 1.07 2.35 -0.75; H 0.81 2.54 1.35; H 2.34 -0.54 -1.89; H -2.23 -0.67 -2.21; H -2.37 -2.29 0.18; H -0.26 -2.94 1.58; H 3.48 -0.10 0.62; H -0.98 -2.16 -2.65; H -0.43 2.25 2.82; N -2.71 -2.14 1.13; N -2.72 1.84 -1.59; N 1.16 -3.20 -1.38; N 1.44 3.24 -1.08; Si -2.36 0.67 -2.79; N 2.63 -1.22 -2.59; H -2.56 0.60 2.94; N 1.33 3.37 1.58"}}, "cell 5": {"energy_above_the_free_gas_eV": {"r²SCAN+rVV10": -0.04, "rev-vdW-DF2": -0.06, "PBE0-D3(BJ)": -0.05, "r²SCAN": -0.01}, "r²SCAN+rVV10": {"zero-point_energy_above_the_free_gas's_eV": 0.01, "gas's_wavenumbers_per_cm": ["soft", "soft", "soft"], "nearest_contacts_Å": "He···H 2.98, He···H 3.20, He···H 3.30, He···H 3.42, He···N 3.61, He···N 3.65", "gas's_Bader_charge": -0.01, "from_its_centre_to_the_untouched_film's_nearest_atom_Å": 2.98, "film's_largest_move_Å": "H 0.02", "film's_strain_energy_eV": 0.0, "film's_bonds_changed": "none", "film's_atoms_within_4_Å_of_that_centre": "H 0.89 2.65 1.03; H -0.07 2.88 -1.38; H -0.17 -3.23 0.65; H 0.47 -0.88 3.27; N 1.71 1.42 -2.84; N -1.68 0.62 3.18; N 0.76 3.45 -1.19; N 1.63 2.99 1.63; N 3.16 2.06 -0.55; H 0.86 1.66 -3.36; N 1.41 -1.32 -3.34; Si -0.96 -1.00 3.62; N -1.70 -2.29 2.64; Si 2.17 2.69 -1.80; H -2.12 -3.05 -1.33"}}}, "run_times": ["r²SCAN+rVV10 relaxation and vibrations of the free gas, in VASP (1 atoms): 45 s on 16 vCPUs (AMD EPYC).", "single points in r²SCAN+rVV10, then rev-vdW-DF2, then r²SCAN, then PBE0-D3(BJ), in VASP, 16 runs (1 to 133 atoms): 185 to 2,034 s each on 16 vCPUs (AMD EPYC, Intel Xeon).", "r²SCAN+rVV10 relaxation of the film alone, in VASP, 5 runs (132 atoms): 137 to 334 s each on 16 vCPUs (AMD EPYC, Intel Xeon).", "the search for sites and paths with the learned potential PET-MAD-S 1.6, 5 runs (133 atoms): 944 to 1,896 s each on 16 vCPUs (AMD EPYC).", "r²SCAN+rVV10 relaxation of the gas at a site, in VASP, 20 runs (133 atoms): 122 to 513 s each on 16 vCPUs (AMD EPYC, Intel Xeon).", "r²SCAN+rVV10 search for the saddle at a top, in VASP, 6 runs (133 atoms): 377 to 587 s each on 16 vCPUs (AMD EPYC, Intel Xeon).", "r²SCAN+rVV10 relaxations from both sides of the highest top, in VASP, 5 runs (133 atoms): 545 to 1,512 s each on 16 vCPUs (AMD EPYC).", "single points in r²SCAN+rVV10, in VASP, 10 runs (132 atoms): 185 to 387 s each on 16 vCPUs (AMD EPYC, Intel Xeon).", "r²SCAN+rVV10 vibrations of the gas in the held film, in VASP, 10 runs (133 atoms): 265 to 482 s each on 16 vCPUs (AMD EPYC, Intel Xeon)."]}